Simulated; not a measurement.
{"formula": "SnAs", "space_group": "Fm-3m", "property": "surface energy and work function", "of": {"face": "(1 0 0)", "termination": "SnAs, with SnAs at 2.88 Å beneath it as cut"}, "method": {"name": "r²SCAN on a slab", "program": "dft", "known_error": "In our r²SCAN tests, work functions were 0.2 eV too low on average and up to 0.7 (37 faces of 16 crystals), and five elements' mean surface energies within 21% of measurement; compounds' are untested."}, "notes": ["The surface stress is rough: in our test on one face of a metal, it went from 0.8 to 1.9 N/m with the mesh and the thickness.", "The cut breaks 12.1 Sn–As (2.87 Å) bonds per nm², for the two new faces together.", "The slab is bare and stoichiometric. A learned potential (PET-OMat) chose its cut and starting positions, from which r²SCAN relaxed it. A reconstruction may have been missed, and no other thickness was tried.", "The values leave out spin–orbit coupling.", "The remaining notes are on the crystal's structure and ground state.", "A real form can lie above another if it is made at high pressure or temperature. DFT can also misrank two forms, as r²SCAN puts rutile above anatase, and hcp Co above bcc."], "caution": "Some of these results are doubtful; see the notes after them.", "values": {"surface_energy_J_per_m2": 0.38, "work_function_eV": 4.28, "tensile_surface_stress_averaged_over_directions_N_per_m": 0.5, "outer_atoms_move_out_from_slab_middle_A": {"As": -0.01, "Sn": -0.13}}, "structure": {"cell": {"a": 5.75}, "sites": [["Sn", "4a", 0, 0, 0], ["As", "4b", 0.5, 0.5, 0.5]], "relaxed_in": "r²SCAN", "starting_structure": "a calculated one from the Materials Project", "slab": {"atoms": 10, "thickness_A": 14.4, "surface_cell": {"a": 4.07, "b": 4.07, "gamma": 90.0}}}, "ground_state": {"method": "r²SCAN", "program": "dft", "energy_above_hull_meV_per_atom": 29, "magnetic_order": "none"}, "notes_on_the_results": {"notes": ["The atoms of so soft a crystal can stay where the learned potential left them, with forces under the limit, so the outer atoms' moves are unsure.", "The remaining notes are on the crystal's structure and ground state.", "The crystal lies 29 meV per atom above another structure of this formula, one built by analogy with a form of GeAs, in space group C2/m."]}, "run_times": {"this_property": ["The learned potential PET-OMat, first guess at the structure, which DFT may not use (2 atoms): 7 s on 4 vCPUs (Intel Xeon).", "The learned potential PET-OMat, screening and relaxations of candidate slabs, 3 runs (at most 112 atoms): from 24 s (1 face) to 53 s (7 faces) on 16 vCPUs (AMD EPYC), summing to 1.8 min.", "r²SCAN relaxation in a fixed cell, 3 runs (cell with vacuum): from 6 s (10 atoms, 81 k-points, 4 steps) to 38 s (32 atoms, 35 k-points, 5 steps) on 16 vCPUs (AMD EPYC), summing to 62 s.", "r²SCAN relaxation in a fixed cell (10 atoms, 81 k-points, cell with vacuum, 4 steps): 35 s on 4 vCPUs (Intel Xeon Platinum 8488C).", "r²SCAN single point, 7 runs: from 12 s (2 atoms, 4,508 k-points) to 52 s (4 atoms, 2,240 k-points) on 4 vCPUs, summing to 3.5 min.", "r²SCAN single point (32 atoms, 70 k-points, cell with vacuum): 48 s on 16 vCPUs (AMD EPYC).", "Together these used 76 vCPU-minutes.", "These runs were for 4 cuts of its faces together."]}}